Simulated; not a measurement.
{"series": "A free film of polar orthorhombic (Pca2₁) HfO2 with (111) faces, 10 layers of cations thick, at its crystal's own lattice", "what_changes": "what cancels the polarisation's bound charge", "about": "These values are gathered from the members' own records, and the series may have further members that aren't given here. A pair of members is compared in the methods that have both. The methods disagree on it if two put it in opposite orders, each by more than any stated margin, and it's otherwise too close to tell if one is within that margin. Signs are counted likewise. A percentage is null where the mean size is within the margin. Agreement between methods doesn't show that they're right.", "quantities": [{"quantity": "the film's gap, in eV", "methods_and_checks": [{"for": ["nothing"], "about": "Single points, in VASP unless another code is named, on r²SCAN+rVV10 structures that the learned potential PET-MAD searched, at 0 K with static nuclei. One-shot HSE06 is HSE06's energy and levels on r²SCAN+rVV10's orbitals, without self-consistency. The crystals' ionisation energies in HSE06, one-shot or self-consistent, against 9 from photoemission on oxides and GaN: 7% off on average (our mark is 10%), and 3 are too large in size; the changes between them are 71% off (mark 50%), and 24 of 27 go the right way. This missed our marks. A search with twice the effort, from another seed, found a lower form, by over 0.02 J/m², in 0 of 40 bare films that keep their phase. The largest gain was 0.00 J/m², or 0% of their mean surface energy. The records give the forms so found, but a film with no such start may have missed as much. One-shot gaps are wider than self-consistent ones by 10% in TiO2, 32% in CeO2, and within 5% of them in our other compounds that had both."}, {"for": ["1 × (F⁻ added on the polarisation's positive face and O replaced by F on its negative one)"], "about": "Single points, in VASP unless another code is named, on r²SCAN+rVV10 structures that the learned potential PET-MAD searched, at 0 K with static nuclei. One-shot HSE06 is HSE06's energy and levels on r²SCAN+rVV10's orbitals, without self-consistency. The crystals' ionisation energies in HSE06, one-shot or self-consistent, against 9 from photoemission on oxides and GaN: 7% off on average (our mark is 10%), and 3 are too large in size; the changes between them are 71% off (mark 50%), and 24 of 27 go the right way. This missed our marks. A search with twice the effort, from another seed, found a lower form, by over 0.02 J/m², in 3 of 34 films with an ending or moved ions that keep their phase. The largest gain was 0.09 J/m², or 8% of their mean surface energy. The records give the forms so found, but a film with no such start may have missed as much. One-shot gaps are wider than self-consistent ones by 10% in TiO2, 32% in CeO2, and within 5% of them in our other compounds that had both."}, {"for": ["1 × (OH⁻ added on the polarisation's positive face and H⁺ added on its negative one)"], "about": "Single points, in VASP unless another code is named, on r²SCAN+rVV10 structures that the learned potential PET-MAD searched, at 0 K with static nuclei. One-shot HSE06 is HSE06's energy and levels on r²SCAN+rVV10's orbitals, without self-consistency. The crystals' ionisation energies in HSE06, one-shot or self-consistent, against 9 from photoemission on oxides and GaN: 7% off on average (our mark is 10%), and 3 are too large in size; the changes between them are 71% off (mark 50%), and 24 of 27 go the right way. This missed our marks. A search with twice the effort, from another seed, found a lower form, by over 0.02 J/m², in 3 of 34 films with an ending or moved ions that keep their phase. The largest gain was 0.09 J/m², or 8% of their mean surface energy. The records give the forms so found, but a film with no such start may have missed as much. With hydrogen on the faces, the levels depend on which of several nearly tied arrangements is lowest. In 33 of our first 94 watered films with several forms, those within 0.1 eV of each other differed by over 0.5 eV in the vacuum's step, and by up to 1.9 eV, or 30% of an ionisation energy. One-shot gaps are wider than self-consistent ones by 10% in TiO2, 32% in CeO2, and within 5% of them in our other compounds that had both."}], "members": [{"member": "nothing", "note": "Its faces have over 11 μC/cm² of uncancelled charge. A triplet of the film was tried, and didn't converge.", "r²SCAN+rVV10": 0.39, "one-shot HSE06": 1.56}, {"member": "1 × (F⁻ added on the polarisation's positive face and O replaced by F on its negative one)", "r²SCAN+rVV10": 4.34, "one-shot HSE06": 5.6}, {"member": "1 × (OH⁻ added on the polarisation's positive face and H⁺ added on its negative one)", "r²SCAN+rVV10": 4.12, "one-shot HSE06": 5.38}], "agreement": {"margin": 0.05, "one-shot HSE06 against r²SCAN+rVV10": {"on_each_member's_sign": {"agree": 3, "disagree": 0}, "on_each_pair's_order": {"agree": 3, "disagree": 0}, "mean_difference": 1.23, "mean_absolute_difference_as_percent_of_the_mean_size": 41.7, "mean_absolute_difference_in_changes_between_members_as_percent_of_their_mean_size": 2.3}}}, {"quantity": "the crystal's ionisation energy through the film's faces, as their mean, in eV", "methods_and_checks": [{"for": ["nothing"], "about": "Single points, in VASP unless another code is named, on r²SCAN+rVV10 structures that the learned potential PET-MAD searched, at 0 K with static nuclei. One-shot HSE06 is HSE06's energy and levels on r²SCAN+rVV10's orbitals, without self-consistency. The crystals' ionisation energies in HSE06, one-shot or self-consistent, against 9 from photoemission on oxides and GaN: 7% off on average (our mark is 10%), and 3 are too large in size; the changes between them are 71% off (mark 50%), and 24 of 27 go the right way. This missed our marks. A search with twice the effort, from another seed, found a lower form, by over 0.02 J/m², in 0 of 40 bare films that keep their phase. The largest gain was 0.00 J/m², or 0% of their mean surface energy. The records give the forms so found, but a film with no such start may have missed as much. One-shot gaps are wider than self-consistent ones by 10% in TiO2, 32% in CeO2, and within 5% of them in our other compounds that had both."}, {"for": ["1 × (F⁻ added on the polarisation's positive face and O replaced by F on its negative one)"], "about": "Single points, in VASP unless another code is named, on r²SCAN+rVV10 structures that the learned potential PET-MAD searched, at 0 K with static nuclei. One-shot HSE06 is HSE06's energy and levels on r²SCAN+rVV10's orbitals, without self-consistency. The crystals' ionisation energies in HSE06, one-shot or self-consistent, against 9 from photoemission on oxides and GaN: 7% off on average (our mark is 10%), and 3 are too large in size; the changes between them are 71% off (mark 50%), and 24 of 27 go the right way. This missed our marks. A search with twice the effort, from another seed, found a lower form, by over 0.02 J/m², in 3 of 34 films with an ending or moved ions that keep their phase. The largest gain was 0.09 J/m², or 8% of their mean surface energy. The records give the forms so found, but a film with no such start may have missed as much. One-shot gaps are wider than self-consistent ones by 10% in TiO2, 32% in CeO2, and within 5% of them in our other compounds that had both."}, {"for": ["1 × (OH⁻ added on the polarisation's positive face and H⁺ added on its negative one)"], "about": "Single points, in VASP unless another code is named, on r²SCAN+rVV10 structures that the learned potential PET-MAD searched, at 0 K with static nuclei. One-shot HSE06 is HSE06's energy and levels on r²SCAN+rVV10's orbitals, without self-consistency. The crystals' ionisation energies in HSE06, one-shot or self-consistent, against 9 from photoemission on oxides and GaN: 7% off on average (our mark is 10%), and 3 are too large in size; the changes between them are 71% off (mark 50%), and 24 of 27 go the right way. This missed our marks. A search with twice the effort, from another seed, found a lower form, by over 0.02 J/m², in 3 of 34 films with an ending or moved ions that keep their phase. The largest gain was 0.09 J/m², or 8% of their mean surface energy. The records give the forms so found, but a film with no such start may have missed as much. With hydrogen on the faces, the levels depend on which of several nearly tied arrangements is lowest. In 33 of our first 94 watered films with several forms, those within 0.1 eV of each other differed by over 0.5 eV in the vacuum's step, and by up to 1.9 eV, or 30% of an ionisation energy. One-shot gaps are wider than self-consistent ones by 10% in TiO2, 32% in CeO2, and within 5% of them in our other compounds that had both."}], "members": [{"member": "nothing", "note": "Its faces have over 11 μC/cm² of uncancelled charge. A triplet of the film was tried, and didn't converge."}, {"member": "1 × (F⁻ added on the polarisation's positive face and O replaced by F on its negative one)", "r²SCAN+rVV10": 7.61, "one-shot HSE06": 8.36}, {"member": "1 × (OH⁻ added on the polarisation's positive face and H⁺ added on its negative one)", "r²SCAN+rVV10": 6.77, "one-shot HSE06": 7.52}], "agreement": {"margin": 0.05, "one-shot HSE06 against r²SCAN+rVV10": {"on_each_member's_sign": {"agree": 2, "disagree": 0}, "on_each_pair's_order": {"agree": 1, "disagree": 0}, "mean_difference": 0.75, "mean_absolute_difference_as_percent_of_the_mean_size": 10.4, "mean_absolute_difference_in_changes_between_members_as_percent_of_their_mean_size": 0.0}}}, {"quantity": "the mean surface stress, in N/m", "methods_and_checks": [{"for": ["nothing"], "about": "Single points, in VASP unless another code is named, on r²SCAN+rVV10 structures that the learned potential PET-MAD searched, at 0 K with static nuclei. One-shot HSE06 is HSE06's energy and levels on r²SCAN+rVV10's orbitals, without self-consistency. It hasn't been checked against measurements. A search with twice the effort, from another seed, found a lower form, by over 0.02 J/m², in 0 of 40 bare films that keep their phase. The largest gain was 0.00 J/m², or 0% of their mean surface energy. The records give the forms so found, but a film with no such start may have missed as much."}, {"for": ["1 × (F⁻ added on the polarisation's positive face and O replaced by F on its negative one)", "1 × (OH⁻ added on the polarisation's positive face and H⁺ added on its negative one)"], "about": "Single points, in VASP unless another code is named, on r²SCAN+rVV10 structures that the learned potential PET-MAD searched, at 0 K with static nuclei. One-shot HSE06 is HSE06's energy and levels on r²SCAN+rVV10's orbitals, without self-consistency. It hasn't been checked against measurements. A search with twice the effort, from another seed, found a lower form, by over 0.02 J/m², in 3 of 34 films with an ending or moved ions that keep their phase. The largest gain was 0.09 J/m², or 8% of their mean surface energy. The records give the forms so found, but a film with no such start may have missed as much."}], "members": [{"member": "nothing", "note": "Its faces have over 11 μC/cm² of uncancelled charge. A triplet of the film was tried, and didn't converge."}, {"member": "1 × (F⁻ added on the polarisation's positive face and O replaced by F on its negative one)", "r²SCAN+rVV10": 3.91}, {"member": "1 × (OH⁻ added on the polarisation's positive face and H⁺ added on its negative one)", "r²SCAN+rVV10": 4.42}]}, {"quantity": "the vacuum's level beside the polarisation's negative face, over that beside its positive one, in eV", "methods_and_checks": [{"for": ["nothing"], "about": "Single points, in VASP unless another code is named, on r²SCAN+rVV10 structures that the learned potential PET-MAD searched, at 0 K with static nuclei. One-shot HSE06 is HSE06's energy and levels on r²SCAN+rVV10's orbitals, without self-consistency. It hasn't been checked against measurements. A search with twice the effort, from another seed, found a lower form, by over 0.02 J/m², in 0 of 40 bare films that keep their phase. The largest gain was 0.00 J/m², or 0% of their mean surface energy. The records give the forms so found, but a film with no such start may have missed as much."}, {"for": ["1 × (F⁻ added on the polarisation's positive face and O replaced by F on its negative one)"], "about": "Single points, in VASP unless another code is named, on r²SCAN+rVV10 structures that the learned potential PET-MAD searched, at 0 K with static nuclei. One-shot HSE06 is HSE06's energy and levels on r²SCAN+rVV10's orbitals, without self-consistency. It hasn't been checked against measurements. A search with twice the effort, from another seed, found a lower form, by over 0.02 J/m², in 3 of 34 films with an ending or moved ions that keep their phase. The largest gain was 0.09 J/m², or 8% of their mean surface energy. The records give the forms so found, but a film with no such start may have missed as much."}, {"for": ["1 × (OH⁻ added on the polarisation's positive face and H⁺ added on its negative one)"], "about": "Single points, in VASP unless another code is named, on r²SCAN+rVV10 structures that the learned potential PET-MAD searched, at 0 K with static nuclei. One-shot HSE06 is HSE06's energy and levels on r²SCAN+rVV10's orbitals, without self-consistency. It hasn't been checked against measurements. A search with twice the effort, from another seed, found a lower form, by over 0.02 J/m², in 3 of 34 films with an ending or moved ions that keep their phase. The largest gain was 0.09 J/m², or 8% of their mean surface energy. The records give the forms so found, but a film with no such start may have missed as much. With hydrogen on the faces, the levels depend on which of several nearly tied arrangements is lowest. In 33 of our first 94 watered films with several forms, those within 0.1 eV of each other differed by over 0.5 eV in the vacuum's step, and by up to 1.9 eV, or 30% of an ionisation energy."}], "members": [{"member": "nothing", "note": "Its faces have over 11 μC/cm² of uncancelled charge. A triplet of the film was tried, and didn't converge.", "r²SCAN+rVV10": 4.67, "r²SCAN": 4.67, "PBEsol": 4.23, "LDA": 4.21}, {"member": "1 × (F⁻ added on the polarisation's positive face and O replaced by F on its negative one)", "r²SCAN+rVV10": -0.98, "r²SCAN": -0.99, "PBEsol": -0.87, "LDA": -0.83}, {"member": "1 × (OH⁻ added on the polarisation's positive face and H⁺ added on its negative one)", "r²SCAN+rVV10": -0.84, "r²SCAN": -0.84, "PBEsol": -0.76, "LDA": -0.73}], "agreement": {"margin": 0.05, "all methods": {"on_each_member's_sign": {"agree": 3, "disagree": 0}, "on_each_pair's_order": {"agree": 3, "disagree": 0}}, "r²SCAN against r²SCAN+rVV10": {"on_each_member's_sign": {"agree": 3, "disagree": 0}, "on_each_pair's_order": {"agree": 3, "disagree": 0}, "mean_difference": -0.00333, "mean_absolute_difference_as_percent_of_the_mean_size": 0.2, "mean_absolute_difference_in_changes_between_members_as_percent_of_their_mean_size": 0.2}, "PBEsol against r²SCAN+rVV10": {"on_each_member's_sign": {"agree": 3, "disagree": 0}, "on_each_pair's_order": {"agree": 3, "disagree": 0}, "mean_difference": -0.0833, "mean_absolute_difference_as_percent_of_the_mean_size": 9.7, "mean_absolute_difference_in_changes_between_members_as_percent_of_their_mean_size": 9.7}, "LDA against r²SCAN+rVV10": {"on_each_member's_sign": {"agree": 3, "disagree": 0}, "on_each_pair's_order": {"agree": 3, "disagree": 0}, "mean_difference": -0.0667, "mean_absolute_difference_as_percent_of_the_mean_size": 11.1, "mean_absolute_difference_in_changes_between_members_as_percent_of_their_mean_size": 10.8}}}, {"quantity": "the polar shift in the film's middle, as a percentage of the crystal's", "methods_and_checks": [{"for": ["nothing"], "about": "Single points, in VASP unless another code is named, on r²SCAN+rVV10 structures that the learned potential PET-MAD searched, at 0 K with static nuclei. One-shot HSE06 is HSE06's energy and levels on r²SCAN+rVV10's orbitals, without self-consistency. It hasn't been checked against measurements. A search with twice the effort, from another seed, found a lower form, by over 0.02 J/m², in 0 of 40 bare films that keep their phase. The largest gain was 0.00 J/m², or 0% of their mean surface energy. The records give the forms so found, but a film with no such start may have missed as much."}, {"for": ["1 × (F⁻ added on the polarisation's positive face and O replaced by F on its negative one)"], "about": "Single points, in VASP unless another code is named, on r²SCAN+rVV10 structures that the learned potential PET-MAD searched, at 0 K with static nuclei. One-shot HSE06 is HSE06's energy and levels on r²SCAN+rVV10's orbitals, without self-consistency. It hasn't been checked against measurements. A search with twice the effort, from another seed, found a lower form, by over 0.02 J/m², in 3 of 34 films with an ending or moved ions that keep their phase. The largest gain was 0.09 J/m², or 8% of their mean surface energy. The records give the forms so found, but a film with no such start may have missed as much."}, {"for": ["1 × (OH⁻ added on the polarisation's positive face and H⁺ added on its negative one)"], "about": "Single points, in VASP unless another code is named, on r²SCAN+rVV10 structures that the learned potential PET-MAD searched, at 0 K with static nuclei. One-shot HSE06 is HSE06's energy and levels on r²SCAN+rVV10's orbitals, without self-consistency. It hasn't been checked against measurements. A search with twice the effort, from another seed, found a lower form, by over 0.02 J/m², in 3 of 34 films with an ending or moved ions that keep their phase. The largest gain was 0.09 J/m², or 8% of their mean surface energy. The records give the forms so found, but a film with no such start may have missed as much. With hydrogen on the faces, the levels depend on which of several nearly tied arrangements is lowest. In 33 of our first 94 watered films with several forms, those within 0.1 eV of each other differed by over 0.5 eV in the vacuum's step, and by up to 1.9 eV, or 30% of an ionisation energy."}], "members": [{"member": "nothing", "note": "Its faces have over 11 μC/cm² of uncancelled charge. A triplet of the film was tried, and didn't converge.", "r²SCAN+rVV10": 74.0}, {"member": "1 × (F⁻ added on the polarisation's positive face and O replaced by F on its negative one)", "r²SCAN+rVV10": 103.0}, {"member": "1 × (OH⁻ added on the polarisation's positive face and H⁺ added on its negative one)", "r²SCAN+rVV10": 103.0}]}]}